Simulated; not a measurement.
{"formula": "C17H16ClNO", "space_group": "P2_1", "property": "relaxed structure and formation energy", "method": {"name": "r²SCAN+rVV10", "program": "dft", "known_error": "On molecular and organic crystals with hydrogen in our tests, none with a Hubbard U, it put 14 formation energies 0.1 eV per atom below their measured enthalpies, and made volumes 5% too small, on average. Its competing phases and elements may have used any of our builds. Put on one zero, their energies agreed within 0.13 meV per atom in nine of ten, but about one magnetic run in fifty ended in another state."}, "notes": ["The hull is built from a list of measured and predicted phases of these elements, in the same method. Most of those were relaxed by a learned potential and then loosely by DFT, which in a few left the potential's cell as it was.", "The formation energy leaves out zero-point energy, which matters with so much hydrogen, and in our tests those of compounds rich in N–H bonds lay 0.06 to 0.19 eV per atom below their measured enthalpies.", "The cohesive energy is relative to free atoms, and not to free molecules.", "An organic compound can lie far above the hull and still keep, since its bonds change only over high barriers.", "The groups are judged by their atoms' distances, and leave out bonds to metals.", "A label such as C1 counts that element's sites, in the structure's order.", "The formation energy is relative to graphite, H₂ molecules, O₂ molecules, N₂ molecules and Cl₂ molecules.", "Our list of phases has no other structure of this formula, so none was compared.", "In a crystal of molecules, the gap in r²SCAN+rVV10 was typically 35 to 45% narrower than by G₀W₀ in our tests."], "values": {"formation_energy_eV_per_atom": -0.097, "energy_above_hull_meV_per_atom": 199, "cohesive_energy_eV_per_atom": 5.02, "band_gap_eV": 3.22, "gap_is_direct": false, "least_direct_gap_eV": 3.35, "density_g_per_cm3": 1.37, "volume_Å3_per_atom": 9.6, "magnetic_order": "none", "covalent_groups_of_non_metals_per_formula_unit": {"C17H16ClNO": 1}, "dimensions_of_bonding": 0, "is_polar": true, "nearest_neighbours_Å": {"H–N": 1.02, "C–H": 1.08, "C–O": 1.24, "C–C": 1.34, "C–Cl": 1.74}, "neighbours": {"C1, C2, C3, C4, C6, C7, C10, C12, C14, C15 and C17": "1 H at 1.08 to 1.09 Å and 2 C at 1.34 to 1.50 Å (C–C–C 119 to 126°)", "C5": "3 H at 1.09 Å and 1 C at 1.53 Å", "C8": "1 H at 1.10 Å, 1 N at 1.45 Å and 2 C at 1.50 and 1.53 Å", "C9 and C11": "3 C at 1.39 to 1.49 Å", "C13": "1 O at 1.24 Å, 1 N at 1.35 Å and 1 C at 1.49 Å", "C16": "2 C at 1.39 Å (121° apart) and 1 Cl at 1.74 Å", "H1": "1 N at 1.02 Å, facing 1 O at 1.95 Å (N–H···O 164°)", "H2, H3, H4, H5, H6, H7, H8, H9, H10, H11, H12, H13, H14, H15 and H16": "1 C at 1.08 to 1.10 Å", "O": "1 C at 1.24 Å", "N": "1 H at 1.02 Å and 2 C at 1.35 and 1.45 Å (C–N–C 121°)", "Cl": "1 C at 1.74 Å"}, "lowest_mixture_of_other_formulas": [{"formula": "C", "share_of_atoms": 0.403}, {"formula": "CH4", "space_group": "I-43m", "share_of_atoms": 0.347, "formation_energy_eV_per_atom": -0.258, "structure_is_from": "the Materials Project"}, {"formula": "NH4Cl", "space_group": "P-43m", "share_of_atoms": 0.167, "formation_energy_eV_per_atom": -0.706, "structure_is_from": "the Materials Project"}, {"formula": "H2O", "space_group": "R-3", "share_of_atoms": 0.083, "formation_energy_eV_per_atom": -1.067, "structure_is_from": "the Materials Project"}], "energy_above_that_mixture_meV_per_atom": 199}, "structure": {"cell": {"a": 5.086, "b": 8.849, "c": 15.415, "beta": 94.91}, "sites": [["C", "2a", 0.0295, 0, 0.4161], ["C", "2a", 0.04, 0.3808, 0.6397], ["C", "2a", 0.0777, 0.951, 0.8576], ["C", "2a", 0.0881, 0.5535, 0.1141], ["C", "2a", 0.0922, 0.8201, 0.7148], ["C", "2a", 0.1112, 0.4561, 0.9614], ["C", "2a", 0.1112, 0.5261, 0.5118], ["C", "2a", 0.1958, 0.9527, 0.772], ["C", "2a", 0.2039, 0.5499, 0.0308], ["C", "2a", 0.2318, 0.4544, 0.8841], ["C", "2a", 0.2558, 0.2896, 0.625], ["C", "2a", 0.3238, 0.434, 0.4961], ["C", "2a", 0.3404, 0.1603, 0.6827], ["C", "2a", 0.3979, 0.3175, 0.5532], ["C", "2a", 0.4182, 0.6448, 0.0186], ["C", "2a", 0.4467, 0.5487, 0.875], ["C", "2a", 0.4597, 0.1453, 0.0585], ["H", "2a", 0.0428, 0.6191, 0.294], ["H", "2a", 0.0585, 0.8839, 0.0326], ["H", "2a", 0.074, 0.8594, 0.3053], ["H", "2a", 0.0545, 0.6184, 0.468], ["H", "2a", 0.1179, 0.3361, 0.3042], ["H", "2a", 0.1345, 0.8528, 0.8974], ["H", "2a", 0.1174, 0.7133, 0.7497], ["H", "2a", 0.1508, 0.6476, 0.1563], ["H", "2a", 0.195, 0.072, 0.4041], ["H", "2a", 0.1607, 0.3807, 0.8312], ["H", "2a", 0.198, 0.8136, 0.6561], ["H", "2a", 0.294, 0.2191, 0.0669], ["H", "2a", 0.4104, 0.9418, 0.7843], ["H", "2a", 0.4312, 0.4546, 0.4395], ["H", "2a", 0.4353, 0.7461, 0.4574], ["H", "2a", 0.4928, 0.7188, 0.0712], ["O", "2a", 0.4273, 0.6165, 0.3101], ["N", "2a", 0.149, 0.0937, 0.7247], ["Cl", "2a", 0.3993, 0.0447, 0.2212]], "relaxed_in": "r²SCAN+rVV10", "before_relaxation": {"source": "a measured one from the Crystallography Open Database", "space_group": "P2_1", "cell": {"a": 5.095, "b": 9.099, "c": 15.597, "beta": 94.02}, "sites": [["C", "2a", 0.0281, 0, 0.4121], ["C", "2a", 0.0394, 0.3818, 0.6416], ["C", "2a", 0.0755, 0.96, 0.8544], ["C", "2a", 0.0857, 0.56, 0.1165], ["C", "2a", 0.0902, 0.8298, 0.7139], ["C", "2a", 0.1113, 0.4624, 0.9654], ["C", "2a", 0.1113, 0.5263, 0.5163], ["C", "2a", 0.1929, 0.9601, 0.7685], ["C", "2a", 0.2011, 0.557, 0.0326], ["C", "2a", 0.2307, 0.4604, 0.8883], ["C", "2a", 0.251, 0.2919, 0.6245], ["C", "2a", 0.3197, 0.4363, 0.4984], ["C", "2a", 0.335, 0.1642, 0.6805], ["C", "2a", 0.3921, 0.3199, 0.5529], ["C", "2a", 0.41, 0.6509, 0.0182], ["C", "2a", 0.4401, 0.5542, 0.877], ["C", "2a", 0.4695, 0.1508, 0.059], ["H", "2a", 0.019, 0.6136, 0.2951], ["H", "2a", 0.0334, 0.8991, 0.0269], ["H", "2a", 0.0586, 0.8624, 0.31], ["H", "2a", 0.0636, 0.6064, 0.4793], ["H", "2a", 0.0996, 0.3408, 0.2995], ["H", "2a", 0.1217, 0.8801, 0.8917], ["H", "2a", 0.1245, 0.7383, 0.7458], ["H", "2a", 0.1308, 0.6409, 0.1531], ["H", "2a", 0.1698, 0.0627, 0.3997], ["H", "2a", 0.1697, 0.3953, 0.8436], ["H", "2a", 0.1799, 0.8268, 0.6603], ["H", "2a", 0.3278, 0.2158, 0.0677], ["H", "2a", 0.3877, 0.9485, 0.779], ["H", "2a", 0.4133, 0.4541, 0.4488], ["H", "2a", 0.4624, 0.7596, 0.4587], ["H", "2a", 0.4715, 0.7168, 0.0624], ["O", "2a", 0.433, 0.6235, 0.3126], ["N", "2a", 0.1438, 0.097, 0.7213], ["Cl", "2a", 0.4065, 0.0485, 0.2193]]}}, "measured": ["Measured at 100 K: a = 5.095 Å, b = 9.099 Å, c = 15.597 Å and β = 94.02° (Klauber et al., Organic letters, 2011; COD 1502156). The relaxed volume is 4.2% smaller. In the measured cell, the relaxed fractional coordinates put every atom but H within 0.09 Å of its measured place, and every H within 0.24 Å. A measured place of H is often rough, above all where it was found with X-rays, which hardly see H and put it too near the atom that it is bonded to."], "notes_on_the_results": {"notes": ["DFT reaches this structure both by itself and after a learned potential has taken the relaxation's first steps. No distortion of lower symmetry was looked for, except any that an order of spins or orbitals brings, so the crystal may be unstable against one.", "The strongest bonds, judged by their lengths, form separate C₁₇H₁₆ONCl groups, and the shortest contact between those is H–O at 1.95 Å. Between atoms other than H it is O–N at 2.94 Å.", "No moments survive from a start with parallel spins.", "The band gap is indirect, from the zone-boundary point k = (0.5, 0, −0.5) to Γ. The least direct gap lies at the zone-boundary point k = (0.5, 0, 0). Here k is in the reciprocal axes of the conventional cell."]}, "run_times": {"relaxation_and_ground_state": ["The learned potential PET-MAD, first guess at the structure, which DFT may not use (72 atoms): 49 s on 4 vCPUs (AMD EPYC).", "r²SCAN+rVV10 single point, 2 runs (72 atoms, 16 k-points, spin-polarised): 13 to 67 s each on 16 vCPUs.", "r²SCAN+rVV10 relaxation, 5 runs (72 atoms): from 16 s (12 k-points, 5 steps) to 2.1 min (16 k-points, 14 steps) on 16 vCPUs, summing to 3.6 min.", "r²SCAN+rVV10 single point with band energies, 2 runs (72 atoms, 16 k-points): 18 s (bands at 15 k-points) and 24 s (bands at 45 k-points) on 16 vCPUs.", "Together these used 93 vCPU-minutes."]}}